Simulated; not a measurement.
{"formula": "Ni3CrSe4", "space_group": "P-43m", "property": "magnetocrystalline anisotropy and orbital moments", "method": {"name": "r²SCAN with spin–orbit coupling, in the projected form, by second variation, summed by tetrahedra, without the spins' canting", "program": "dft", "known_error": "On 20 ferromagnetic metals in our tests, given their measured structures and orders, it had the measured easy direction for 16 and the anisotropy constant within a factor of two for 10, but another order can reverse its sign. r²SCAN has no unique form for spins that can tilt. On 60 random magnets with small cells, in the DFT code but with smearing, older PAW data and coarser k-meshes, the spin–orbit part in its multicollinear form, which we trust less, differed from the projected form's by a median of 21%, and had the other sign for 6."}, "notes": ["In the calculated order, spins are opposed in all of the Cr–Ni pairs at 2.70 Å and in none of the Ni–Ni pairs at 3.81 Å. The real crystal's pattern can be another.", "The anisotropy is for 0 K, and includes the dipolar energy. We haven't tested the orbital moments against measurements.", "The remaining notes are on the crystal's structure and ground state.", "Without a U, r²SCAN can turn an insulating sulfide or selenide with moments into a metal, as r²SCAN did GaV₄S₈ in our tests, though most such metals had no gap in HSE06 either.", "r²SCAN can give a metal moments that are too large, or that the real one lacks, and can choose the wrong order."], "values": {"anisotropy_constant_MJ_per_m3": -0.13, "anisotropy_energy_meV_per_magnetic_atom": -0.041, "easy_plane_at_right_angles_to": "c", "direction_is_clear_of_the_k_point_error": true, "orbital_moments_μB": {"spins along c": {"Ni": 0.062, "Cr": 0.02, "Se": 0.004}, "spins along a": {"Ni": 0.052, "Cr": 0.008, "Se": 0.004}}}, "structure": {"cell": {"a": 5.392}, "sites": [["Ni", "3c", 0, 0.5, 0.5], ["Cr", "1b", 0.5, 0.5, 0.5], ["Se", "4e", 0.2511, 0.2511, 0.2511]], "relaxed_in": "r²SCAN", "starting_structure": "a calculated one from the Open Quantum Materials Database"}, "ground_state": {"method": "r²SCAN", "program": "dft", "energy_above_hull_meV_per_atom": 89, "magnetic_order": "antiferromagnetic"}, "notes_on_the_results": {"notes": ["Spin–orbit coupling is added to the collinear state by second variation. In r²SCAN the spin moments within atomic spheres are Ni ±0.71 and 0.00; Cr ±1.56; Se ±0.12 μB. The magnetic atoms are taken to be those of Ni and Cr.", "The spins lie in the plane at right angles to c. Along c they cost 0.041 meV per magnetic atom more, so K = −0.127 MJ/m³, to within about 0.011 from the k-points and how they are summed. The order has less symmetry than the crystal, and this is for the domain whose spins are reversed by the shortest step along c and kept by that along a.", "In meV per magnetic atom, the energy along a less that along c is made of −0.0395 from spin–orbit coupling in second variation with smearing, −0.0071 from removing the smearing and +0.0053 from the dipolar fields between the atoms (without a sample's shape). Half the change in each element's spin–orbit energy is Ni −0.0527, Cr −0.0296, Se +0.0399. That splits what two elements cause together equally between them, and would add up to the first part if second order were exact.", "Orbital moments are means over a site's atoms, projected on orthogonalised (Löwdin) atomic orbitals, in second variation, and positive where parallel to the atom's spin.", "The dipolar part is summed over the spin density of the run without spin–orbit coupling. It leaves out each atom's field on itself, taking an atom to be all the points that lie nearest to it.", "In its projected form, r²SCAN sees the spin density only along the direction that is being tested, so a tilt of the spins away from that direction has no exchange field. Symmetry lets the spins cant when they lie along some of these directions. The projected form leaves out the energy of that canting, which can exceed the whole anisotropy, and reverse its sign.", "The finest k-mesh has 1,024 points. The directions' energies are summed on it by tetrahedra, which have no smearing but converge more slowly with the k-mesh. The density, the spin and orbital moments and the elements' shares have a Gaussian smearing of 0.1 eV. The PAW data and the cutoff, of 528 eV, are the defaults of the DFT code."]}, "run_times": {"this_property": ["r²SCAN single point (16 atoms, 128 k-points, spin-polarised): 74 s on 8 vCPUs (Intel Xeon).", "NumPy and SciPy, dipolar sum over the spin density: 13 s on 8 vCPUs (Intel Xeon).", "r²SCAN single point with force-theorem magnetic anisotropy, continued from the converged state, 2 runs (16 atoms, 128 k-points, spin-polarised): 6.6 min and 9.5 min (1,024-point k-mesh for the non-self-consistent bands) on 8 vCPUs (Intel Xeon).", "Together these used 2.3 vCPU-hours."]}}